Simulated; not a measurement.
{"formula": "SrLa3Zn2", "space_group": "P4/mmm", "property": "relaxed structure and formation energy", "method": {"name": "r²SCAN", "program": "dft", "known_error": "On alloys and other crystals with few anions or none in our tests, it missed measured formation enthalpies by 0.05 eV per atom and volumes by 1.5% on average. Its competing phases and elements may have used any of our builds. Put on one zero, their energies agreed within 0.13 meV per atom in nine of ten, but about one magnetic run in fifty ended in another state."}, "notes": ["A learned potential took the relaxation's first steps, and DFT finished it. No distortion of lower symmetry was looked for, except any that an order of spins or orbitals brings, so the crystal may be unstable against one.", "The hull is built from a list of measured and predicted phases of these elements, in the same method. Most of those were relaxed by a learned potential and then loosely by DFT, which in a few left the potential's cell as it was.", "The states at the Fermi level are averaged over about 0.1 eV.", "A label such as La1 counts that element's sites, in the structure's order.", "The formation energy is relative to fcc Sr (ferromagnetic in r²SCAN, unlike the real metal; the moments lower that metal by about 8 meV per Sr atom), double hcp La and hcp Zn.", "Our list of phases has no other structure of this formula, so none was compared.", "r²SCAN can give a metal moments that are too large, or that the real one lacks, and can choose the wrong order."], "values": {"formation_energy_eV_per_atom": -0.189, "energy_above_hull_meV_per_atom": 41, "cohesive_energy_eV_per_atom": 2.94, "band_gap_eV": 0.0, "states_at_fermi_level_per_eV_per_atom": 0.53, "unenhanced_sommerfeld_coefficient_mJ_per_K2_per_mol_of_atoms": 1.26, "density_g_per_cm3": 5.3, "volume_Å3_per_atom": 33.18, "magnetic_order": "antiferromagnetic", "kind_of_order_is_decided_in_this_method": true, "net_moment_μB_per_formula_unit": 0.0, "dimensions_of_bonding": 3, "is_polar": false, "nearest_neighbours_Å": {"La–Zn": 3.2, "Sr–Sr": 3.84}, "neighbours": {"Sr": "4 Sr at 3.84 Å and 8 La at 4.23 Å [cuboctahedron]", "La1": "8 Zn at 3.26 Å and 6 La (2 at 3.50 and 4 at 3.84 Å)", "La2": "4 Zn at 3.20 Å, 5 La (1 at 3.50 and 4 at 3.84 Å) and 4 Sr at 4.23 Å", "Zn": "8 La (4 at 3.20 and 4 at 3.26 Å)"}, "shortest_distances_of_other_pairs_Å": {"Zn–Zn": 3.62}, "lowest_mixture_of_other_formulas": [{"formula": "La2Zn", "space_group": "I4/mmm", "share_of_atoms": 0.5, "formation_energy_eV_per_atom": -0.242, "structure_is_by_analogy": true}, {"formula": "LaZn", "space_group": "Pm-3m", "share_of_atoms": 0.333, "formation_energy_eV_per_atom": -0.329, "structure_is_from": "the Materials Project"}, {"formula": "Sr", "share_of_atoms": 0.167}], "energy_above_that_mixture_meV_per_atom": 41}, "structure": {"cell": {"a": 3.839, "c": 13.506}, "sites": [["Sr", "1a", 0, 0, 0], ["La", "1d", 0.5, 0.5, 0.5], ["La", "2h", 0.5, 0.5, 0.2407], ["Zn", "2g", 0, 0, 0.366]], "relaxed_in": "r²SCAN", "before_relaxation": {"source": "a calculated one from the Alexandria database", "space_group": "P4/mmm", "cell": {"a": 3.852, "c": 13.249}, "sites": [["Sr", "1a", 0, 0, 0], ["La", "1d", 0.5, 0.5, 0.5], ["La", "2h", 0.5, 0.5, 0.2348], ["Zn", "2g", 0, 0, 0.3627]]}}, "run_times": {"relaxation_and_ground_state": ["The learned potential PET-MAD, first guess at the structure, which DFT may not use (6 atoms): 11 s on 4 vCPUs (Intel Xeon).", "r²SCAN single point, 19 runs: from 11 s (6 atoms, 243 k-points, light settings) to 2.2 min (6 atoms, 512 k-points, spin-polarised) on 4 vCPUs (Intel Xeon), summing to 13 min.", "r²SCAN single point, 7 runs (spin-polarised): from 10 s (12 atoms, 128 k-points, light settings) to 65 s (24 atoms, 64 k-points, light settings) on 16 vCPUs, summing to 4.2 min.", "r²SCAN relaxation, 3 runs (spin-polarised): from 10 s (6 atoms, 196 k-points, 6 steps) to 75 s (12 atoms, 256 k-points, 4 steps) on 16 vCPUs, summing to 2.6 min.", "r²SCAN relaxation (6 atoms, 196 k-points, 4 steps): 22 s on 4 vCPUs (Intel Xeon).", "r²SCAN single point with band energies (12 atoms, 256 k-points, bands at 77 k-points, spin-polarised): 34 s on 16 vCPUs (AMD EPYC).", "Together these used 2.9 vCPU-hours."]}}